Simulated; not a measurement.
{"formula": "V2P5O16", "space_group": "P2/c", "property": "electric field gradients and quadrupole couplings", "method": {"name": "r²SCAN+U (U = 1 eV on V)", "program": "dft", "known_error": "In our tests on 74 crystals, none a known magnet or with a U, 83 quadrupole couplings lay typically 10% from the measured ones, but small ones can be far off, and in four salts with nearly degenerate d orbitals Fe's Mössbauer splittings were mostly 1.6 to 3 times too large."}, "notes": ["The gradients are for atoms at rest. Vzz is the tensor's principal value of largest size. A coupling is the size of eQVzz/h, for the isotope's tabulated quadrupole moment Q (Stone, IAEA, INDC(NDS)-0833, 2021). A site's number counts its element's sites in the structure's order.", "The gradients are those of the magnetic state, whose order, uneven filling of the orbitals or slight distortion can give a site a gradient or an asymmetry that the structure's symmetry forbids. Where it makes a site's atoms differ, the largest is given. An NQR line leaves out the hyperfine field of that order, which would split it.", "The remaining notes are on the crystal's structure and ground state.", "r²SCAN+U can choose the wrong magnetic order, or give one to a crystal that really has none."], "caution": "Some of these results are doubtful; see the notes after them.", "values": {"sites": {"V": {"Vzz_1e21_V_per_m2": 6.31, "asymmetry": 0.86, "Vzz_axis": "at 33° to its shortest bond (to O)", "isotope": "51V", "quadrupole_coupling_size_MHz": 7.94, "highest_NQR_line_MHz": 1.56}, "P1": {"Vzz_1e21_V_per_m2": -7.23, "asymmetry": 0.33}, "P2": {"Vzz_1e21_V_per_m2": 5.57, "asymmetry": 0.28}, "P3": {"Vzz_1e21_V_per_m2": -5.68, "asymmetry": 0.65}, "O1": {"Vzz_1e21_V_per_m2": 9.56, "asymmetry": 0.07, "isotope": "17O", "quadrupole_coupling_size_MHz": 5.92, "highest_NQR_line_MHz": 1.77}, "O2": {"Vzz_1e21_V_per_m2": 9.38, "asymmetry": 0.23, "isotope": "17O", "quadrupole_coupling_size_MHz": 5.8, "highest_NQR_line_MHz": 1.72}, "O3": {"Vzz_1e21_V_per_m2": 9.38, "asymmetry": 0.18, "isotope": "17O", "quadrupole_coupling_size_MHz": 5.81, "highest_NQR_line_MHz": 1.73}, "O4": {"Vzz_1e21_V_per_m2": 13.7, "asymmetry": 0.35, "isotope": "17O", "quadrupole_coupling_size_MHz": 8.47, "highest_NQR_line_MHz": 2.48}, "O5": {"Vzz_1e21_V_per_m2": 14.0, "asymmetry": 0.36, "isotope": "17O", "quadrupole_coupling_size_MHz": 8.7, "highest_NQR_line_MHz": 2.55}, "O6": {"Vzz_1e21_V_per_m2": 9.73, "asymmetry": 0.37, "isotope": "17O", "quadrupole_coupling_size_MHz": 6.02, "highest_NQR_line_MHz": 1.76}, "O7": {"Vzz_1e21_V_per_m2": 9.57, "asymmetry": 0.06, "isotope": "17O", "quadrupole_coupling_size_MHz": 5.92, "highest_NQR_line_MHz": 1.78}, "O8": {"Vzz_1e21_V_per_m2": 9.31, "asymmetry": 0.08, "isotope": "17O", "quadrupole_coupling_size_MHz": 5.77, "highest_NQR_line_MHz": 1.73}}}, "structure": {"cell": {"a": 5.04, "b": 6.721, "c": 18.832, "beta": 89.97}, "sites": [["V", "4g", 0.2464, 0.1802, 0.4063], ["P", "2e", 0, 0.2664, 0.25], ["P", "4g", 0.2471, 0.1251, 0.5765], ["P", "4g", 0.2604, 0.4622, 0.1304], ["O", "4g", 0.0349, 0.0439, 0.9263], ["O", "4g", 0.0643, 0.3619, 0.0831], ["O", "4g", 0.1518, 0.1512, 0.3039], ["O", "4g", 0.2005, 0.4151, 0.212], ["O", "4g", 0.2232, 0.3066, 0.6321], ["O", "4g", 0.3379, 0.2109, 0.5066], ["O", "4g", 0.4379, 0.0173, 0.1114], ["O", "4g", 0.452, 0.4174, 0.383]], "relaxed_in": "r²SCAN+U (U = 1 eV on V)", "starting_structure": "a calculated one from the Materials Project"}, "ground_state": {"method": "r²SCAN+U", "program": "dft", "energy_above_hull_meV_per_atom": 3, "magnetic_order": "ferromagnetic", "kind_of_order_is_decided_in_this_method": false}, "notes_on_the_results": {"notes": ["By Löwdin's projections, V's d orbitals hold 3.06 electrons, and dxy + dx²−y² − (dxz + dyz)/2 − dz² is +0.47, with z along the axis of Vzz. These counts move charge from anions to cations, so they compare only between sites with like neighbours, and to about 0.03 electron. A positive imbalance makes Vzz more positive, but uneven p orbitals, which aren't counted, often outweigh it.", "At P1, P2, P3, O1, O2, O3, O4, O5, O6, O7 and O8, a coarser mesh of k-points may change the gradient by up to a quarter, or by 0.04 × 10²¹ V/m² where it is small.", "Where the asymmetry is near 1, Vzz's sign and axis say little.", "The remaining notes are on the crystal's structure and ground state.", "The magnetic order is undecided, since the lowest states are too close to rank with confidence.", "The electrons with a U may settle in several states, and this is the lowest that a search found in this cell.", "The ground state's Fermi level lies about 0.9 eV above a gap of about 1.2 eV, with 6 electrons between them for every 46 atoms, and about 0.2 eV below a gap of about 0.7 eV, with 2 holes between them for every 46 atoms.", "The crystal comes out as a metal with its U, which suits insulators: a U favours moments, and an order of charges or orbitals that would open a gap can be missed."]}, "run_times": {"this_property": ["r²SCAN+U single point with electric field gradients, 2 runs (46 atoms, spin-polarised): 80 s (84 k-points) and 2.6 min (168 k-points) on 16 vCPUs (AMD EPYC).", "r²SCAN+U single point (46 atoms, 144 k-points, spin-polarised): 4.0 min on 16 vCPUs (AMD EPYC).", "Together these used 2.1 vCPU-hours."]}}